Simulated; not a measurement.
{"formula": "Cu6NbVTe8", "space_group": "P-42m", "property": "point defect", "of": {"defect": "Mg on Cu's site", "site": ["Cu", "2f", 0.5, 0, 0.5]}, "method": {"name": "HSE06 supercell at one k-point, with the atoms held where r²SCAN+rVV10 left them after a search in PBEsol, and corrected for its size", "program": "VASP 6.6.1, with our DFT code for the band gap and the permittivities, and pydefect 0.10.1 for the correction"}, "notes": ["Charges from +1 to −3 were calculated, in a supercell of 64 atoms whose images lie 11.8 Å apart. There, at one mean-value k-point, away from Γ, VASP relaxed 24 defect structures with PBEsol, and then, with r²SCAN+rVV10, the best at each charge that the defect held. A relaxation stops, often at its first step in the second functional, once it is predicted to gain under 4 meV more in the first or 8 meV in the second, and that gain is counted. One that runs out of steps may have up to 50 meV left. The size correction (after Kumagai and Oba) uses a static permittivity of 10.5 to 10.6 by axis. Of three sites it is on the one that is lowest at a charge of +1, by 0.01 and 0.05 eV in PBEsol. Its other charges were started only there, and on another site its levels may differ.", "The remaining notes are on the crystal's structure and ground state.", "r²SCAN+rVV10 puts Cu's and Ag's filled d levels too high, so such a compound's gap is typically 0.6 to 1.1 eV too narrow, and can close."], "caution": "Some of these results are doubtful; see the notes after them.", "structure": {"cell": {"a": 5.877, "c": 11.739}, "sites": [["Cu", "2e", 0.5, 0, 0], ["Cu", "2f", 0.5, 0, 0.5], ["Cu", "2g", 0, 0, 0.2506], ["Nb", "1a", 0, 0, 0], ["V", "1c", 0, 0, 0.5], ["Te", "4n", 0.252, 0.252, 0.3745], ["Te", "4n", 0.2606, 0.2606, 0.8691]], "relaxed_in": "r²SCAN+rVV10", "starting_structure": "a guess, made by putting other elements into another crystal's structure, and relaxing or resizing it with learned potentials"}, "values": {"host_band_gap_eV": 1.35, "stable_charges": null, "transition_levels": [{"charges": "+1/0", "above_valence_band_eV": null, "below_conduction_band_eV": null}, {"charges": "0/-1", "above_valence_band_eV": null, "below_conduction_band_eV": null}, {"charges": "-1/-2", "above_valence_band_eV": null, "below_conduction_band_eV": null}]}, "ground_state": {"method": "r²SCAN+rVV10", "program": "our DFT code", "energy_above_hull_meV_per_atom": 0, "magnetic_order": "none"}, "notes_on_the_results": {"notes": ["VASP then ran HSE06 on four of the defect's structures and on the perfect cell, with the atoms held. Those are the states that were stable in r²SCAN or might become so, and the hybrid hasn't tested any other charge. The valence-band top is the perfect cell's highest level, moved by r²SCAN's step from its k-point to the true top, and the gap of 1.4 eV is HSE06's by our DFT code. These values leave out spin–orbit coupling, which narrows the ground state's gap by 0.08 eV.", "As the Fermi level rises through the gap, the defect's charge seems to go from +1 to 0, then −1, then −2. (+1/0) isn't settled, and came out 0.11 eV above the valence-band top and 1.24 eV below the conduction-band bottom. (0/−1) isn't settled, and came out 0.42 eV above the valence-band top and 0.93 eV below the conduction-band bottom. (−1/−2) isn't settled, and came out 1.24 eV above the valence-band top and 0.11 eV below the conduction-band bottom.", "Counting from the valence-band top, the study from r²SCAN+rVV10's energies, in the same gap, has (+1/0) at 0.50 eV; (0/−1) at 0.85 eV.", "At a charge of +1, it has 4 Te at 2.71 Å and 2 V at 3.07 Å, where Cu had 4 Te at 2.55 Å and 2 V at 2.94 Å. At a charge of 0, with one unpaired electron and 57% of the atoms' spin on three V, it has 4 Te at 2.70 Å and 2 V at 3.07 Å, where Cu had 4 Te at 2.55 Å and 2 V at 2.94 Å. At a charge of −1, with two unpaired electrons and 72% of the atoms' spin on four V, it has 4 Te at 2.70 Å and 2 V at 3.05 Å, where Cu had 4 Te at 2.55 Å and 2 V at 2.94 Å. At a charge of −2, with three unpaired electrons and 70% of the atoms' spin on three V, it has 4 Te at 2.71 Å and 2 V at 3.05 Å, where Cu had 4 Te at 2.55 Å and 2 V at 2.94 Å.", "At a charge of 0, −1 and −2 the host's own atoms have taken moments in the hybrid, which the runs without spin lack. That can make it far too stable, so these levels and energies can't be trusted. That near the conduction-band bottom, and at so high a charge, (−1/−2) may not lie in the gap at all, given the error of the correction for the cell's size.", "Each charge's spin was chosen at a k-point that splits degenerate levels, and in PBEsol unless another came close there, so a higher one may be the true one. This Mg has its usual valence at a charge of +1, so at −2 the last electrons may be trapped on the host's atoms beside it. Only the nearest neighbours are listed, so longer bonds may be left out."], "on_the_method": {"known_error": "Twenty donors' levels were 0.13 eV from measured ones on average, but the eight deeper than 0.1 eV were 0.3 off and the worst 1.2."}}, "run_times": {"this_property": ["Our DFT code, r²SCAN single point, 2 runs (16 atoms): 22 s (32 k-points) and 39 s (100 k-points) on 4 vCPUs (AMD EPYC).", "Our DFT code, r²SCAN single point with band energies (16 atoms, 64 k-points, bands at 59 k-points): 23 s on 16 vCPUs (AMD EPYC).", "Our DFT code, r²SCAN single point with band energies, 2 runs (16 atoms): 32 s (64 k-points, bands at 13 k-points) and 33 s (75 k-points, bands at 4 k-points) on 4 vCPUs (AMD EPYC).", "Our DFT code, HSE06 single point with band energies (16 atoms, 75 k-points, bands at 5 k-points): 3.9 min on 32 vCPUs (AMD EPYC).", "Our DFT code, r²SCAN DFPT Γ-point phonons, permittivity and Born charges with their ground state (16 atoms, 64 k-points, further k-points of its own for the field's response): 2.1 min on 16 vCPUs (AMD EPYC).", "pydefect, finite-size charge corrections, 27 runs: 2 to 3 s each on 4 vCPUs, summing to 58 s.", "Its runs, timed or not, include those on the perfect crystal, and the semilocal search for the defect's structures."]}}